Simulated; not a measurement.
{"material": "amorphous Ga₂₄Sb₉Se₆₇", "nominal_atomic_percent": {"Ga": 24.0, "Sb": 9.0, "Se": 67.0}, "how_its_cells_were_made": "A learned potential (a NEP) cooled 6 melts of about 100 atoms (starting temperature 1200 K) at 0.7 K/ps, under 0.3 GPa, and another, PET-MAD, annealed them. VASP, in r²SCAN+rVV10 without spin, then relaxed each glass's atoms and volume at 0 K. The melts were cooled under a load, which was chosen to bring six trial glasses near their measured densities. So fast a quench leaves more disorder than a real glass has, and the composition may really crystallise or unmix.", "cell": "Number 3 of 6. One cell's values scatter about the glass's.", "atoms_in_the_cell": {"Ga": 23, "Sb": 9, "Se": 65}, "structure": {"method": "A learned potential's quench, last relaxed in r²SCAN+rVV10 by our DFT code.", "cubic_cell_side_angstrom": 13.93, "positions_angstrom": {"Ga": [[3.8, 12.87, 7.06], [1.73, 3.09, 9.88], [5.52, 1.21, 1.56], [13.26, 4.81, 1.01], [11.54, 12.67, 12.24], [0.42, 13.86, 11.18], [0.58, 11.34, 6.42], [9.71, 9.76, 11.13], [4.87, 2.93, 4.77], [5.78, 9.08, 7.46], [11.5, 12.2, 8.68], [9.05, 1.48, 2.33], [3.77, 10.24, 4.87], [0.38, 6.07, 8.92], [12.45, 1.27, 0.9], [6.92, 4.67, 1.9], [12.24, 2.88, 3.9], [13.59, 5.49, 5.23], [11.65, 6.59, 11.75], [8.48, 7.21, 13.47], [7.72, 10.9, 13.31], [8.25, 13.27, 10.64], [1.27, 8.34, 4.45]], "Sb": [[9.97, 2.08, 9.47], [10.74, 6.17, 8.3], [3.89, 3.67, 12.62], [7.67, 8.46, 2.57], [11.59, 13.08, 4.9], [0.33, 10.7, 2.39], [7.79, 4.59, 5.92], [3.28, 9.93, 9.7], [1.64, 7.42, 12.65]], "Se": [[6.51, 12.5, 12.03], [8.56, 5.22, 3.5], [8.06, 8.42, 8.0], [4.89, 3.44, 2.36], [9.85, 8.07, 1.28], [10.05, 0.57, 11.77], [7.08, 4.95, 10.95], [12.43, 4.95, 10.09], [12.16, 5.25, 3.25], [13.48, 13.42, 13.48], [10.83, 3.94, 6.79], [7.09, 0.25, 3.17], [0.92, 8.0, 10.25], [13.78, 1.45, 2.85], [2.84, 1.91, 5.51], [13.81, 1.64, 9.68], [9.08, 13.05, 6.12], [10.43, 13.85, 1.18], [7.58, 8.87, 11.87], [9.27, 11.4, 9.38], [4.32, 12.48, 4.78], [1.58, 12.8, 7.96], [13.12, 3.29, 6.25], [7.62, 1.1, 9.15], [1.45, 4.17, 12.04], [5.3, 11.35, 8.43], [1.54, 4.06, 1.59], [2.55, 1.13, 13.65], [6.86, 1.41, 13.52], [13.1, 7.11, 6.98], [3.95, 9.75, 12.27], [4.43, 7.78, 8.92], [2.81, 13.74, 11.68], [1.72, 10.02, 13.03], [10.1, 1.94, 4.4], [9.6, 9.84, 4.36], [3.51, 13.84, 1.5], [4.11, 2.31, 10.4], [0.61, 12.45, 4.27], [4.85, 4.72, 10.12], [6.78, 10.68, 1.53], [6.33, 6.62, 0.6], [10.29, 10.86, 13.22], [5.29, 4.95, 5.98], [11.27, 0.45, 7.77], [4.14, 1.34, 7.41], [8.3, 3.07, 0.59], [5.49, 8.65, 5.13], [6.67, 1.38, 5.24], [2.69, 9.45, 2.76], [9.64, 5.48, 12.37], [2.0, 9.39, 6.47], [2.05, 4.63, 8.12], [2.02, 6.02, 4.67], [13.1, 7.0, 13.73], [13.04, 8.78, 3.62], [13.05, 11.82, 10.49], [11.9, 3.29, 13.77], [8.05, 11.04, 5.66], [2.3, 6.14, 2.25], [11.5, 8.5, 10.33], [8.29, 4.59, 8.93], [8.65, 7.2, 6.1], [10.43, 11.74, 2.94], [12.11, 10.91, 6.69]]}}, "density": {"method": "The volume that VASP's r²SCAN+rVV10 gave after the learned potential's quench.", "known_error": "It was about 4% under the measured density in 32 chalcogenide glasses and films.", "g_per_cm3": 4.81}, "thermal_conductivity": {"method": "Calculated by the harmonic theory of Allen and Feldman, in r²SCAN+rVV10 without spin, by our plane-wave PAW DFT code. That relaxed the cell's atoms again at its volume, to 0.003 eV/Å, and found its force constants by perturbation theory, at 420 eV and Γ. They were interpolated to 4×4×4 wavevectors. The long-ranged forces of the Born charges are left out in this cell, where the filled and empty levels at that k-point, which may be a defect's, lie within 0.5 eV, and the levels there are smeared by 0.05 eV. A mode's diffusivity sums its couplings to the others by the heat flux, and we gave that sum's delta function a Gaussian's standard deviation of 0.41 meV, which is four spacings of the lower half of the modes. The modes have Bose–Einstein statistics, and the structure is frozen at every temperature. Anharmonicity, the long free paths of sound waves, any electrons' heat and a film's interfaces are left out.", "known_error": "It usually reads low, and it failed its check on changes. For about 35 chalcogenide glasses and films at room temperature, it gave a median of about 0.75 of the measured value, and 0.6 to 1.15 for eight in ten. Most bulk selenides read about 0.7, as did Ge₂Sb₂Te₅, the best-measured film, while one laboratory's films and two Te-rich glasses mostly read high. It followed the changes among bulk Ge–Ga–Se glasses, but among like tellurides it did worse than assuming none. Other temperatures are unchecked, and many such glasses soften or crystallise below 600 K.", "at_300_k_w_per_m_k": 0.162, "along_x_y_and_z_at_300_k_w_per_m_k": [0.149, 0.17, 0.168], "by_temperature_w_per_m_k": {"100 K": 0.146, "150 K": 0.155, "200 K": 0.159, "250 K": 0.161, "300 K": 0.162, "400 K": 0.164, "500 K": 0.164, "600 K": 0.164}}, "run_times": ["r²SCAN+rVV10 relaxation, perturbation theory and Allen–Feldman sums in our DFT code (97 atoms): 3,014 s on 16 vCPUs (AMD EPYC)."]}